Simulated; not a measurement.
{"formula": "TiSe2", "space_group": "P-3m1", "property": "the optical frequencies, with the atoms that move in each", "method": {"name": "lattice dynamics at Γ, starting from the crystal as relaxed in r²SCAN", "program": "our DFT code", "run_in": "r²SCAN", "as_run": ["Our DFT code calculated the vibrations at Γ by perturbation theory in r²SCAN, for the relaxed crystal."], "in_general": "The harmonic frequencies at the zone centre of the primitive cell are calculated in the ground state's own method and magnetic order, for a metal or an insulator. They leave out the longitudinal shift, anharmonicity and the rest of the zone, so they can't show that a crystal is stable. Against 15 or more crystals' measurements, r²SCAN's and HSE06's highest frequency was typically 2 or 3% off, more if soft. Our DFT code gives the force constants, or VASP the forces on displaced atoms, from which our own scripts take them. The scripts impose the crystal's symmetry and the acoustic sum rule, and find the modes."}, "notes": ["Our DFT code calculated the vibrations at Γ by perturbation theory in r²SCAN, for the relaxed crystal."], "structure": {"cell": {"a": 3.562, "c": 6.311}, "sites": [["Ti", "1a", 0, 0, 0], ["Se", "2d", "1/3", "2/3", 0.2403]], "relaxed_in": "r²SCAN", "starting_structure": "a measured one from the Crystallography Open Database"}, "values": {"lowest_optical_vibration_at_Γ_in_cm⁻¹": 125, "highest_vibration_at_Γ_without_the_longitudinal_shift_in_cm⁻¹": 298}, "notes_on_the_results": {"notes": ["Optical vibrations at Γ in cm⁻¹, each with the element that has the largest share of its kinetic energy: 125 (×2, 77% Ti), 142 (×2, 100% Se), 199 (100% Se), 298 (77% Ti).", "Each element's frequency in cm⁻¹, if one of its atoms moved in every primitive cell, all in step, with the other atoms held, as a root mean square over sites and directions: Ti 175 and Se 134. That leaves out the forces between an atom and its own copies, the nearest 3.6 Å away, so an atom that moved alone could be far faster. The root mean square of all the frequencies at Γ, with the three acoustic ones as zero, is 149 cm⁻¹."]}, "run_times": {"this_calculation": ["Our DFT code, r²SCAN DFPT Γ-point phonons with their ground state (3 atoms, 3,564 k-points): 3.1 min on 16 vCPUs (AMD EPYC)."]}}